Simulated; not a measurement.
{"subject": "Diffusion of Ga along the coincidence interface of Mo(110) with Ti-terminated TiN(111)", "series": ["Solutes and the host's own atoms diffusing along the coincidence interface of Mo(110) with Ti-terminated TiN(111), in which the moving element changes", "Diffusion of Ga along interfaces of Mo (bcc), in which the liner or cap changes"], "method": "Plane-wave PAW r²SCAN, at a cutoff of 510 eV, with no spin–orbit coupling, zero-point energy, tunnelling or entropy. The periodic cell has 175 sites and one defect, 7.7 Å from its images. Its size is fixed, as are the atoms at its second interface, 13.5 Å away through the Mo and 9.6 Å on the other side. The perfect crystal's cell has 128 sites, and meshes that are about as dense. A learned potential proposed the defect's forms and the hops between them, some of several atoms at once, from 4.5 Å into the Mo, where heights are negative, to 1.0 Å beyond the interface. The guest wasn't tried on the sites of the TiN or inside that, where it may lie lower. An optimiser of ours then relaxed on r²SCAN's forces the forms that might be lowest, and the forms and saddles of the lowest routes, aiming at 0.03 eV/Å, on 4 k-points and with a Gaussian smearing of 0.25 eV. Those runs had no spin. Hops in which atoms pass from site to site in a ring round the cell were left out. Each relaxed hop was traced from end to end, in steps that move no atom by more than about 1 Å, so a short one may have no points but its ends and its top. No frequencies were calculated. Each energy is a single point on 24 k-points, with a search for lower electronic states, extrapolated from a smearing of 0.15 eV. There the program solves a few k-points and interpolates to the rest, and the search's trials take a coarser mesh. The other methods are such single points on r²SCAN's deciding structures, on 24 k-points, scaled to their own volume of Mo: PBEsol (480 eV, lengths × 0.9932) and RPBE (480 eV, lengths × 1.008). Lengths, charges and moments are r²SCAN's. A route is a chain of hops that carries Ga on without end, at least partly along the named direction, and its migration barrier is its highest point over that defect's lowest form. A guest and its vacancy or extra atom travel together, within about half the cell's width, so routes on which they part are left out. Each activation energy counts from the lowest state in its own cell, so where the interface binds the mover it can have a higher one than the crystal and still carry more. An activation energy adds the cost of forming that defect from the lowest state of Ga in the same cell, with the host's atoms taken from or given to the perfect crystal.", "known_errors": "In random cases without a gap, a second search, twice as hard and on another potential, changed the easiest direction's value by 0.03 eV on average (2% of the mean value), and by over 0.1 eV in 4 of 32, and the other direction's by 0.02 eV on average (1% of the mean value), and by over 0.1 eV in 3 of 32. In tests, mostly of metals' grain boundaries, a new search in a cell of about twice the area changed the easiest direction's value by 0.15 eV on average (8% of the mean value), and by over 0.1 eV in 7 of 12, and the other direction's by 0.13 eV on average (6% of the mean value), and by over 0.1 eV in 3 of 11. One ordered boundary or interface at 0 K isn't a real one, which is more disordered and has many routes.", "lab_check": "This sort missed its lab check, of activation energies along wires' interfaces. Differences between liners or caps were off by 0.39 eV, or 128% of their measured size. Real liners and caps are often amorphous, and ours are crystals.", "clean_interface": {"method": "r²SCAN", "surface_cells_of_wire_and_partner": [14, 13], "angle_between_their_shortest_lattice_vectors_deg": 0.8, "wire_strain_percent": 0, "partner_principal_strains_percent": [0.2, -2.7], "wire_thickness_A": 13.5, "partner_thickness_A": 9.7, "wire_atoms_in_a_full_layer": 14, "wire_atoms_added_at_the_interface": 0, "wires_outer_layers": [{"atoms": 14, "spacing_from_the_partners_first_layer_A": 2.35}], "pairs_across_the_interface": {"Mo-N": {"shortest_A": 3.59}, "Mo-Ti": {"shortest_A": 2.71, "within_3.77_A": {"pairs_per_nm2": 51.9, "mean_A": 3.07}}}, "work_of_separation_J_m2": 5.09, "work_of_parting_one_layer_within_the_wire_J_m2": 6.05, "found_by": "learned potentials' searches over translations and the number of the wire's atoms, with the lowest forms relaxed in r²SCAN. The orientation and termination were chosen, and the interface was kept sharp."}, "in_the_perfect_crystal": [{"defect": "Ga on a site", "searched": {"PET-MAD": {"starts": 5, "forms": 1}, "r²SCAN": {"forms": 1}}, "forms": [{"form": "A", "Ga": {"neighbours_A": {"Mo": [2.76, 2.76, 2.76, 2.76, 2.76, 2.76, 2.76, 2.76, 3.11, 3.11, 3.11, 3.11, 3.11, 3.11]}, "next_atom_beyond_those_A": 4.46, "Voronoi_volume_A3": 15.9, "from_the_nearest_Mo_site_A": 0.0, "Bader_charge_e": -0.21}, "over_the_lowest_form_eV": {"r²SCAN": 0.0}}], "lowest_form_over_the_lowest_state_of_Ga_here_eV": {"r²SCAN": 0.0, "PBEsol": 0.0, "RPBE": 0.0}}, {"defect": "Ga in place of Mo, with one Mo vacancy", "searched": {"PET-MAD": {"starts": 25, "forms": 5, "paths": 8}, "r²SCAN": {"forms": 2, "paths": 2}}, "forms": [{"form": "A", "Ga": {"neighbours_A": {"Mo": [2.71, 2.71, 2.72, 2.8, 2.8, 2.8, 2.92, 3.0, 3.0, 3.0, 3.22, 3.22, 3.22]}, "next_atom_beyond_those_A": 4.29, "Voronoi_volume_A3": 17.7, "from_the_nearest_Mo_site_A": 0.19, "Bader_charge_e": -0.21}, "emptiest_Mo_site_before_it_was_emptied": {"neighbours_A": {"Mo": [2.73, 2.73, 2.73, 2.73, 2.73, 2.73, 2.73, 2.73, 3.15, 3.15, 3.15, 3.15, 3.15, 3.15]}, "next_atom_beyond_those_A": 4.46, "Voronoi_volume_A3": 15.6}, "nearest_atom_to_that_site_now_A": 2.54, "Ga_to_that_A": 2.54, "over_the_lowest_form_eV": {"r²SCAN": 0.0}}, {"form": "B", "Ga": {"neighbours_A": {"Mo": [2.75, 2.75, 2.75, 2.75, 2.77, 2.77, 2.77, 2.77, 3.1, 3.1, 3.1, 3.1, 3.14]}, "next_atom_beyond_those_A": 4.42, "Voronoi_volume_A3": 16.2, "from_the_nearest_Mo_site_A": 0.02, "Bader_charge_e": -0.3}, "emptiest_Mo_site_before_it_was_emptied": {"neighbours_A": {"Mo": [2.73, 2.73, 2.73, 2.73, 2.73, 2.73, 2.73, 2.73, 3.15, 3.15, 3.15, 3.15, 3.15, 3.15]}, "next_atom_beyond_those_A": 4.46, "Voronoi_volume_A3": 15.6}, "nearest_atom_to_that_site_now_A": 2.71, "Ga_to_that_A": 3.13, "over_the_lowest_form_eV": {"r²SCAN": 0.36}}], "lowest_form_over_the_lowest_state_of_Ga_here_eV": {"r²SCAN": 2.8, "PBEsol": 2.75, "RPBE": 2.52}, "main_hops": [{"hop": 1, "between_forms": ["A", "A"], "atoms_that_move_A": [["Ga", 2.35]], "Ga_at_the_top": {"neighbours_A": {"Mo": [2.65, 2.65, 2.65, 2.65, 2.65, 2.65]}, "next_atom_beyond_those_A": 3.4, "Voronoi_volume_A3": 19.3, "Bader_charge_e": -0.13}, "top_over_its_two_ends_eV": {"r²SCAN": [0.46, 0.46]}, "top_over_the_lowest_form_eV": {"r²SCAN": 0.46}}, {"hop": 2, "between_forms": ["A", "B"], "atoms_that_move_A": [["Mo", 2.69]], "Mo_at_the_top": {"neighbours_A": {"Mo": [2.64, 2.65, 2.66, 2.69, 2.69], "Ga": [2.68]}, "next_atom_beyond_those_A": 3.28, "Voronoi_volume_A3": 19.2, "Bader_charge_e": 0.14}, "top_over_its_two_ends_eV": {"r²SCAN": [1.51, 1.15]}, "top_over_the_lowest_form_eV": {"r²SCAN": 1.51}}], "lowest_route_in_any_direction": {"hops_in_a_repeat": 5, "repeat_A": 2.74, "highest_hop": 2, "migration_barrier_eV": {"r²SCAN": 1.51, "PBEsol": 1.4, "RPBE": 1.36}}}, {"defect": "Ga as an interstitial, or on a site beside an interstitial Mo atom", "not_calculated": "The learned potential put this defect's forms, and any routes that it found, over 1 eV above another's."}], "at_the_interface": [{"defect": "Ga on a site", "searched": {"PET-MAD": {"starts": 44, "forms": 28}, "r²SCAN": {"forms": 11}}, "forms": [{"form": "A", "Ga": {"height_A": -1.17, "neighbours_A": {"Ti": [2.71, 3.01, 3.06], "Mo": [2.71, 2.71, 2.72, 2.73, 2.8, 2.82, 3.09, 3.09, 3.1, 3.24], "N": [3.53]}, "next_atom_beyond_those_A": 3.95, "Voronoi_volume_A3": 16.3, "from_the_nearest_Mo_site_A": 0.09, "Bader_charge_e": -0.54}, "over_the_lowest_form_eV": {"r²SCAN": 0.0}}, {"form": "B", "Ga": {"height_A": -1.12, "neighbours_A": {"Ti": [2.72, 2.94, 2.95], "Mo": [2.73, 2.73, 2.76, 2.77, 2.81, 2.84, 3.03, 3.13, 3.15, 3.15]}, "next_atom_beyond_those_A": 3.78, "Voronoi_volume_A3": 16.3, "from_the_nearest_Mo_site_A": 0.09, "Bader_charge_e": -0.58}, "over_the_lowest_form_eV": {"r²SCAN": 0.02}}, {"form": "C", "Ga": {"height_A": -1.13, "neighbours_A": {"Mo": [2.72, 2.75, 2.78, 2.79, 2.8, 2.8, 3.0, 3.07, 3.12, 3.15], "Ti": [2.73, 2.84, 3.1]}, "next_atom_beyond_those_A": 3.72, "Voronoi_volume_A3": 16.2, "from_the_nearest_Mo_site_A": 0.07, "Bader_charge_e": -0.58}, "over_the_lowest_form_eV": {"r²SCAN": 0.05}}], "lowest_form_over_the_lowest_state_of_Ga_here_eV": {"r²SCAN": 0.0, "PBEsol": 0.0, "RPBE": 0.0}}, {"defect": "Ga in place of Mo, with one Mo vacancy", "searched": {"PET-MAD": {"starts": 312, "forms": 297, "paths": 729}, "r²SCAN": {"forms": 35, "paths": 16, "further_tops_looked_at": 17}}, "forms": [{"form": "A", "Ga": {"height_A": -1.13, "neighbours_A": {"Mo": [2.68, 2.74, 2.8, 2.83, 2.95, 2.95, 3.07, 3.27], "Ti": [2.69, 2.91, 3.22]}, "next_atom_beyond_those_A": 3.36, "Voronoi_volume_A3": 18.6, "from_the_nearest_Mo_site_A": 0.27, "Bader_charge_e": -0.56}, "emptiest_Mo_site_before_it_was_emptied": {"height_A": -1.2, "neighbours_A": {"Mo": [2.66, 2.69, 2.71, 2.71, 2.73, 2.75, 3.13, 3.14, 3.15, 3.22], "Ti": [2.72, 3.0, 3.15]}, "next_atom_beyond_those_A": 3.6, "Voronoi_volume_A3": 16.1}, "nearest_atom_to_that_site_now_A": 2.44, "Ga_to_that_A": 2.44, "over_the_lowest_form_eV": {"r²SCAN": 0.0}}, {"form": "B", "Ga": {"height_A": -1.14, "neighbours_A": {"Ti": [2.71, 2.84], "Mo": [2.74, 2.76, 2.77, 2.82, 2.86, 2.97, 3.03, 3.06, 3.21]}, "next_atom_beyond_those_A": 3.44, "Voronoi_volume_A3": 18.2, "from_the_nearest_Mo_site_A": 0.13, "Bader_charge_e": -0.58}, "emptiest_Mo_site_before_it_was_emptied": {"height_A": -1.2, "neighbours_A": {"Mo": [2.66, 2.69, 2.71, 2.71, 2.73, 2.75, 3.13, 3.14, 3.15, 3.22], "Ti": [2.72, 3.0, 3.15]}, "next_atom_beyond_those_A": 3.6, "Voronoi_volume_A3": 16.1}, "nearest_atom_to_that_site_now_A": 2.59, "Ga_to_that_A": 2.59, "over_the_lowest_form_eV": {"r²SCAN": 0.03}}, {"form": "C", "Ga": {"height_A": -1.14, "neighbours_A": {"Mo": [2.7, 2.75, 2.76, 2.77, 2.84, 3.04, 3.06, 3.16, 3.27], "Ti": [2.73, 2.85, 3.06]}, "next_atom_beyond_those_A": 3.69, "Voronoi_volume_A3": 17.8, "from_the_nearest_Mo_site_A": 0.1, "Bader_charge_e": -0.62}, "emptiest_Mo_site_before_it_was_emptied": {"height_A": -1.19, "neighbours_A": {"Mo": [2.68, 2.7, 2.72, 2.73, 2.74, 2.76, 3.12, 3.15, 3.2, 3.22], "Ti": [2.74, 2.94, 3.27]}, "next_atom_beyond_those_A": 3.61, "Voronoi_volume_A3": 16.4}, "nearest_atom_to_that_site_now_A": 2.56, "Ga_to_that_A": 2.8, "over_the_lowest_form_eV": {"r²SCAN": 0.04}}, {"form": "D", "Ga": {"height_A": -1.16, "neighbours_A": {"Ti": [2.69, 2.89, 3.29], "Mo": [2.7, 2.77, 2.77, 2.79, 2.8, 3.03, 3.03, 3.05, 3.17]}, "next_atom_beyond_those_A": 3.55, "Voronoi_volume_A3": 18.0, "from_the_nearest_Mo_site_A": 0.09, "Bader_charge_e": -0.58}, "emptiest_Mo_site_before_it_was_emptied": {"height_A": -1.19, "neighbours_A": {"Mo": [2.68, 2.7, 2.72, 2.73, 2.74, 2.76, 3.12, 3.15, 3.2, 3.22], "Ti": [2.74, 2.94, 3.27]}, "next_atom_beyond_those_A": 3.61, "Voronoi_volume_A3": 16.4}, "nearest_atom_to_that_site_now_A": 2.46, "Ga_to_that_A": 2.66, "over_the_lowest_form_eV": {"r²SCAN": 0.06}}, {"form": "E", "Ga": {"height_A": -1.18, "neighbours_A": {"Mo": [2.72, 2.74, 2.75, 2.79, 2.88, 3.0, 3.1, 3.16, 3.25], "Ti": [2.75, 2.85, 3.26]}, "next_atom_beyond_those_A": 3.54, "Voronoi_volume_A3": 18.1, "from_the_nearest_Mo_site_A": 0.1, "Bader_charge_e": -0.56}, "emptiest_Mo_site_before_it_was_emptied": {"height_A": -1.18, "neighbours_A": {"Mo": [2.67, 2.71, 2.72, 2.72, 2.74, 2.76, 3.12, 3.13, 3.16, 3.19], "Ti": [2.71, 2.9, 3.24]}, "next_atom_beyond_those_A": 3.59, "Voronoi_volume_A3": 16.1}, "nearest_atom_to_that_site_now_A": 2.62, "Ga_to_that_A": 2.62, "over_the_lowest_form_eV": {"r²SCAN": 0.1}}, {"form": "F", "Ga": {"height_A": -1.18, "neighbours_A": {"Mo": [2.69, 2.73, 2.73, 2.73, 2.81, 3.07, 3.07, 3.1, 3.3], "Ti": [2.71, 3.02, 3.03], "N": [3.51]}, "next_atom_beyond_those_A": 3.98, "Voronoi_volume_A3": 17.8, "from_the_nearest_Mo_site_A": 0.12, "Bader_charge_e": -0.58}, "emptiest_Mo_site_before_it_was_emptied": {"height_A": -1.17, "neighbours_A": {"Mo": [2.71, 2.72, 2.72, 2.74, 2.75, 2.78], "Ti": [2.79, 2.84]}, "next_atom_beyond_those_A": 3.14, "Voronoi_volume_A3": 16.5}, "nearest_atom_to_that_site_now_A": 2.66, "Ga_to_that_A": 2.78, "over_the_lowest_form_eV": {"r²SCAN": 0.22}}, {"form": "G", "Ga": {"height_A": -1.17, "neighbours_A": {"Mo": [2.69, 2.7, 2.72, 2.72, 2.77, 2.81, 3.04, 3.08, 3.28], "Ti": [2.71, 2.98, 3.06]}, "next_atom_beyond_those_A": 3.52, "Voronoi_volume_A3": 16.4, "from_the_nearest_Mo_site_A": 0.09, "Bader_charge_e": -0.65}, "emptiest_Mo_site_before_it_was_emptied": {"height_A": -3.43, "neighbours_A": {"Mo": [2.7, 2.71, 2.72, 2.72, 2.73, 2.73, 2.74, 2.78, 3.13, 3.13, 3.14, 3.15, 3.16, 3.16]}, "next_atom_beyond_those_A": 4.43, "Voronoi_volume_A3": 15.6}, "nearest_atom_to_that_site_now_A": 2.67, "Ga_to_that_A": 3.19, "over_the_lowest_form_eV": {"r²SCAN": 0.48}}], "lowest_form_over_the_lowest_state_of_Ga_here_eV": {"r²SCAN": 2.55, "PBEsol": 2.51, "RPBE": 2.27}, "main_hops": [{"hop": 1, "between_forms": ["D", "E"], "atoms_that_move_A": [["Ga", 2.56]], "Ga_at_the_top": {"height_A": -1.1, "neighbours_A": {"Ti": [2.57, 3.01], "Mo": [2.62, 2.63, 2.67, 2.76, 3.23]}, "next_atom_beyond_those_A": 3.32, "Voronoi_volume_A3": 19.8, "Bader_charge_e": -0.47}, "top_over_its_two_ends_eV": {"r²SCAN": [0.65, 0.61]}, "top_over_the_lowest_form_eV": {"r²SCAN": 0.71}}, {"hop": 2, "between_forms": ["one that isn't listed", "G"], "atoms_that_move_A": [["Mo", 2.58]], "Mo_at_the_top": {"height_A": -2.5, "neighbours_A": {"Mo": [2.64, 2.64, 2.65, 2.7, 2.79], "Ga": [2.67]}, "next_atom_beyond_those_A": 3.17, "Voronoi_volume_A3": 18.9, "Bader_charge_e": 0.12}, "top_over_the_lowest_form_eV": {"r²SCAN": 1.42}}, {"hop": 3, "between_forms": ["one that isn't listed", "E"], "atoms_that_move_A": [["Mo", 2.66]], "Mo_at_the_top": {"height_A": -2.46, "neighbours_A": {"Mo": [2.62, 2.66, 2.67, 2.67, 2.73], "Ga": [2.66]}, "next_atom_beyond_those_A": 3.23, "Voronoi_volume_A3": 18.9, "Bader_charge_e": 0.09}, "top_over_the_lowest_form_eV": {"r²SCAN": 1.43}}, {"hop": 4, "between_forms": ["F", "G"], "atoms_that_move_A": [["Mo", 2.67]], "Mo_at_the_top": {"height_A": -2.54, "neighbours_A": {"Mo": [2.64, 2.65, 2.66, 2.67, 2.83], "Ga": [2.73]}, "next_atom_beyond_those_A": 3.15, "Voronoi_volume_A3": 19.3, "Bader_charge_e": 0.14}, "top_over_its_two_ends_eV": {"r²SCAN": [1.26, 1.0]}, "top_over_the_lowest_form_eV": {"r²SCAN": 1.48}}], "lowest_route_along_[-111]": {"hops_in_a_repeat": 16, "repeat_A": {"[-111]": 7.28, "[1-12]": 2.57}, "highest_hop": 4, "migration_barrier_eV": {"r²SCAN": 1.48, "PBEsol": 1.4, "RPBE": 1.37}}, "lowest_route_along_[1-12]": {"hops_in_a_repeat": 16, "repeat_A": {"[-111]": 7.28, "[1-12]": 2.57}, "highest_hop": 4, "migration_barrier_eV": {"r²SCAN": 1.48, "PBEsol": 1.4, "RPBE": 1.37}}}, {"defect": "Ga as an interstitial, or on a site beside an interstitial Mo atom", "searched": {"PET-MAD": {"starts": 332, "forms": 81, "paths": 409}, "r²SCAN": {"forms": 16, "paths": 11, "further_tops_looked_at": 6}}, "forms": [{"form": "A", "Ga": {"height_A": -0.51, "neighbours_A": {"Mo": [2.31, 2.33, 2.47, 2.48], "Ti": [2.42, 2.43]}, "next_atom_beyond_those_A": 2.84, "Voronoi_volume_A3": 12.8, "from_the_nearest_Mo_site_A": 1.67, "Bader_charge_e": -1.02}, "over_the_lowest_form_eV": {"r²SCAN": 0.0}}, {"form": "B", "Ga": {"height_A": -0.52, "neighbours_A": {"Mo": [2.31, 2.33, 2.48, 2.48], "Ti": [2.41, 2.44]}, "next_atom_beyond_those_A": 2.83, "Voronoi_volume_A3": 12.9, "from_the_nearest_Mo_site_A": 1.58, "Bader_charge_e": -1.02}, "over_the_lowest_form_eV": {"r²SCAN": 0.03}}, {"form": "C", "Ga": {"height_A": -0.52, "neighbours_A": {"Mo": [2.31, 2.34, 2.46, 2.48], "Ti": [2.41, 2.46]}, "next_atom_beyond_those_A": 2.84, "Voronoi_volume_A3": 12.9, "from_the_nearest_Mo_site_A": 1.53, "Bader_charge_e": -1.0}, "host_atoms_well_off_their_sites": 1, "over_the_lowest_form_eV": {"r²SCAN": 0.06}}, {"form": "D", "Ga": {"height_A": -1.04, "neighbours_A": {"Mo": [2.38, 2.45, 2.47, 2.63, 2.82, 2.86, 2.94], "Ti": [2.75, 2.81]}, "next_atom_beyond_those_A": 3.04, "Voronoi_volume_A3": 14.6, "from_the_nearest_Mo_site_A": 0.73, "Bader_charge_e": -0.58}, "Mo_atom_farthest_off_a_site": {"height_A": -1.14, "neighbours_A": {"Mo": [2.29, 2.35, 2.56, 2.68, 2.79, 2.81], "Ti": [2.79]}, "next_atom_beyond_those_A": 2.94, "Voronoi_volume_A3": 14.7, "from_the_nearest_Mo_site_A": 1.34}, "Ga_to_that_A": 4.02, "host_atoms_well_off_their_sites": 3, "over_the_lowest_form_eV": {"r²SCAN": 0.96}}, {"form": "E", "Ga": {"height_A": -0.65, "neighbours_A": {"Mo": [2.28, 2.38, 2.41, 2.49, 2.76], "Ti": [2.39, 2.66]}, "next_atom_beyond_those_A": 2.94, "Voronoi_volume_A3": 13.4, "from_the_nearest_Mo_site_A": 1.1, "Bader_charge_e": -0.89}, "Mo_atom_farthest_off_a_site": {"height_A": -1.1, "neighbours_A": {"Ga": [2.28], "Mo": [2.44, 2.46, 2.47, 2.5], "Ti": [2.56]}, "next_atom_beyond_those_A": 3.11, "Voronoi_volume_A3": 14.4, "from_the_nearest_Mo_site_A": 1.4}, "Ga_to_that_A": 2.28, "host_atoms_well_off_their_sites": 1, "over_the_lowest_form_eV": {"r²SCAN": 1.56}}], "lowest_form_over_the_lowest_state_of_Ga_here_eV": {"r²SCAN": 3.55, "PBEsol": 3.54, "RPBE": 3.42}, "main_hops": [{"hop": 1, "between_forms": ["one that isn't listed", "E"], "atoms_that_move_A": [["Ga", 1.73], ["Mo", 1.44], ["Mo", 1.29], ["Mo", 1.05]], "Ga_at_the_top": {"height_A": -0.61, "neighbours_A": {"Mo": [2.27, 2.42, 2.43, 2.56, 2.81], "Ti": [2.36, 2.73, 2.75]}, "next_atom_beyond_those_A": 3.04, "Voronoi_volume_A3": 13.6, "Bader_charge_e": -0.87}, "top_over_the_lowest_form_eV": {"r²SCAN": 1.77}}, {"hop": 2, "between_forms": ["D", "E"], "atoms_that_move_A": [["Mo", 1.37], ["Ga", 1.12], ["Mo", 0.82], ["Mo", 0.81]], "Ga_at_the_top": {"height_A": -0.95, "neighbours_A": {"Mo": [2.36, 2.41, 2.46, 2.72, 2.72, 2.78], "Ti": [2.68, 2.74, 2.97]}, "next_atom_beyond_those_A": 3.04, "Voronoi_volume_A3": 14.3, "Bader_charge_e": -0.6}, "top_over_its_two_ends_eV": {"r²SCAN": [0.82, 0.21]}, "top_over_the_lowest_form_eV": {"r²SCAN": 1.77}}], "lowest_route_along_[-111]": {"highest_hop": 2, "migration_barrier_eV": {"r²SCAN": 1.77, "PBEsol": 1.78, "RPBE": 1.68}}, "lowest_route_along_[1-12]": {"highest_hop": 2, "migration_barrier_eV": {"r²SCAN": 1.77, "PBEsol": 1.78, "RPBE": 1.68}}}], "result": {"in the perfect crystal": {"carried_in_r²SCAN_by": "Ga in place of Mo, with one Mo vacancy", "activation_energy_eV": {"r²SCAN": 4.32, "PBEsol": 4.15, "RPBE": 3.88}}, "along [-111]": {"carried_in_r²SCAN_by": "Ga in place of Mo, with one Mo vacancy", "activation_energy_eV": {"r²SCAN": 4.03, "PBEsol": 3.91, "RPBE": 3.64}}, "along [1-12]": {"carried_in_r²SCAN_by": "Ga in place of Mo, with one Mo vacancy", "activation_energy_eV": {"r²SCAN": 4.03, "PBEsol": 3.91, "RPBE": 3.64}}, "segregation_energy_eV_negative_if_bound": {"r²SCAN": -0.42, "PBEsol": -0.38, "RPBE": -0.38}, "easiest_top_over_the_lowest_state_in_the_perfect_crystal_eV": {"r²SCAN": 3.62, "PBEsol": 3.54, "RPBE": 3.27}, "easiest_direction_less_the_perfect_crystal_eV": {"r²SCAN": -0.29, "PBEsol": -0.24, "RPBE": -0.23}, "agreement": "The methods agree on the sign. In r²SCAN, PBEsol and RPBE the activation energy is lower along the interface. They span 0.06 eV, or 21% of the largest.", "with_the_segregation_energy_counted": {"about": "That difference plus the segregation energy is the change in the activation energy of the flux of Ga, while it's dilute and in equilibrium with the perfect crystal. A strongly bound one soon fills its sites, and then gains less.", "easiest_direction_less_the_perfect_crystal_eV": {"r²SCAN": -0.7, "PBEsol": -0.61, "RPBE": -0.61}, "agreement": "The methods agree on the sign. In r²SCAN, PBEsol and RPBE that flux has a lower activation energy along the interface. They span 0.09 eV, or 13% of the largest."}, "log10_rates": {"about": "The common logarithm of (kT/h) exp(−E/kT), per second, with that activation energy as E. The prefactor is assumed, and entropies and correlation are left out, so it may be off by a few powers of ten.", "at_100_C": {"easiest direction": {"r²SCAN": -41.5, "PBEsol": -39.9, "RPBE": -36.3, "spread": 5.2}, "perfect crystal": {"r²SCAN": -45.5, "PBEsol": -43.2, "RPBE": -39.5, "spread": 6.0}}, "at_400_C": {"easiest direction": {"r²SCAN": -17.0, "PBEsol": -16.1, "RPBE": -14.1, "spread": 2.9}, "perfect crystal": {"r²SCAN": -19.2, "PBEsol": -17.9, "RPBE": -15.9, "spread": 3.3}}}}, "structures": {"of": "Ga in place of Mo, with one Mo vacancy, at the interface, relaxed in r²SCAN", "cell_A": [[7.2762, 2.5725, 0.0], [-1.819, 12.8626, 0.0], [1.4082, 1.3979, 23.1221]], "interface_at_z_A": 11.56, "symbols": "N N N N N N N N N N N N N Ti Ti Ti Ti Ti Ti Ti Ti Ti Ti Ti Ti Ti Mo Mo Mo Mo Mo Mo Mo Mo Mo Mo Mo Mo Mo Mo Ti Ti Ti Ti Ti Ti Ti Ti Ti Ti Ti Ti Ti N N N N N N N N N N N N N Ti Ti Ti Ti Ti Ti Ti Ti Ti Ti Ti Ti Ti N N N N N N N N N N N N N Ti Ti Ti Ti Ti Ti Ti Ti Ti Ti Ti Ti Ti Mo Mo Mo Mo Mo Mo Mo Mo Mo Mo Mo Mo Mo Mo Mo Mo Mo Mo Mo Mo Mo Mo Mo Mo Mo Mo Mo Mo Mo Mo Mo Mo Mo Mo Mo Mo Mo Mo Mo Mo Mo Mo Mo Mo Mo Mo Mo Mo Mo Mo Mo Mo Mo Mo Mo Mo Mo Mo Mo Mo Mo Mo Mo Mo Mo Mo Mo Mo Ga", "lowest_form_A": [[0.02, 13.75, 18.85], [1.5, 11.16, 18.86], [6.19, 3.46, 18.85], [5.85, 13.73, 18.86], [7.36, 11.15, 18.87], [1.68, 6.02, 18.86], [2.94, 13.74, 18.85], [4.42, 11.15, 18.86], [5.99, 8.58, 18.86], [7.6, 6.03, 18.85], [3.03, 8.58, 18.87], [4.64, 6.02, 18.85], [3.26, 3.46, 18.85], [1.85, 2.61, 20.04], [1.47, 12.88, 20.05], [6.18, 5.19, 20.03], [5.85, 15.46, 20.05], [-0.0, 10.3, 20.05], [1.55, 7.74, 20.03], [4.77, 2.6, 20.05], [4.37, 12.88, 20.05], [5.86, 10.31, 20.04], [7.5, 7.76, 20.02], [2.92, 10.3, 20.05], [4.52, 7.74, 20.02], [3.21, 5.19, 20.02], [-0.44, 14.19, 22.39], [3.23, 3.9, 22.43], [2.43, 6.52, 22.39], [1.53, 9.12, 22.4], [0.56, 11.66, 22.37], [5.93, 3.9, 22.41], [5.13, 6.5, 22.4], [4.26, 9.12, 22.4], [3.32, 11.68, 22.38], [2.31, 14.2, 22.38], [7.82, 6.48, 22.42], [6.98, 9.1, 22.39], [6.07, 11.69, 22.39], [5.07, 14.22, 22.37], [4.38, 12.9, 12.72], [6.01, 10.3, 12.75], [1.45, 12.91, 12.74], [3.03, 10.28, 12.75], [4.67, 7.75, 12.73], [6.18, 5.18, 12.73], [0.03, 10.29, 12.69], [1.7, 7.75, 12.75], [3.27, 5.18, 12.73], [4.71, 2.6, 12.72], [0.34, 5.18, 12.73], [1.8, 2.6, 12.72], [5.76, 15.48, 12.72], [2.96, 12.03, 13.9], [4.54, 9.47, 13.91], [0.01, 12.03, 13.86], [1.57, 9.47, 13.91], [3.18, 6.91, 13.91], [4.7, 4.32, 13.92], [5.92, 12.04, 13.91], [0.23, 6.9, 13.91], [1.78, 4.33, 13.92], [3.26, 1.74, 13.92], [6.12, 6.91, 13.91], [7.61, 4.32, 13.92], [4.36, 14.6, 13.93], [2.92, 13.74, 15.12], [4.46, 11.19, 15.12], [-0.02, 13.74, 15.11], [1.51, 11.18, 15.1], [3.09, 8.61, 15.13], [4.64, 6.04, 15.13], [5.87, 13.75, 15.1], [0.15, 8.61, 15.13], [1.7, 6.04, 15.13], [3.22, 3.46, 15.13], [6.03, 8.62, 15.13], [7.57, 6.04, 15.13], [6.15, 3.46, 15.13], [1.48, 12.88, 16.38], [3.01, 10.32, 16.38], [5.83, 15.46, 16.39], [0.07, 10.32, 16.39], [1.63, 7.74, 16.39], [3.2, 5.17, 16.38], [4.42, 12.89, 16.39], [5.96, 10.32, 16.38], [7.53, 7.74, 16.38], [1.79, 2.6, 16.38], [4.58, 7.74, 16.38], [6.14, 5.17, 16.38], [4.72, 2.6, 16.39], [1.47, 14.6, 17.65], [2.97, 12.02, 17.65], [7.63, 4.32, 17.65], [0.05, 12.02, 17.65], [1.56, 9.44, 17.64], [3.12, 6.88, 17.64], [4.4, 14.6, 17.65], [5.9, 12.01, 17.64], [7.45, 9.44, 17.64], [1.75, 4.31, 17.65], [4.5, 9.44, 17.64], [6.08, 6.88, 17.64], [4.69, 4.32, 17.65], [4.6, 14.1, 1.48], [0.95, 1.24, 1.5], [0.05, 3.81, 1.53], [6.44, 8.96, 1.5], [5.51, 11.54, 1.47], [1.86, 14.1, 1.49], [2.77, 3.81, 1.52], [1.89, 6.39, 1.52], [0.98, 8.97, 1.48], [0.05, 11.54, 1.47], [5.5, 3.81, 1.51], [4.61, 6.39, 1.53], [3.71, 8.97, 1.49], [2.78, 11.54, 1.47], [3.69, 12.82, 3.72], [5.51, 15.39, 3.72], [6.43, 5.1, 3.74], [5.51, 7.67, 3.73], [4.6, 10.24, 3.71], [0.96, 12.82, 3.72], [1.88, 2.52, 3.74], [0.96, 5.1, 3.74], [0.05, 7.67, 3.72], [-0.86, 10.25, 3.72], [4.6, 2.52, 3.73], [3.7, 5.09, 3.74], [2.78, 7.67, 3.72], [1.87, 10.25, 3.71], [2.78, 11.53, 5.94], [4.6, 14.1, 5.97], [5.52, 3.8, 5.99], [4.6, 6.38, 5.96], [3.69, 8.96, 5.95], [0.05, 11.53, 5.96], [0.97, 1.22, 5.99], [0.05, 3.81, 5.97], [6.41, 8.96, 5.97], [5.51, 11.54, 5.95], [1.87, 14.09, 5.99], [2.78, 3.8, 5.98], [1.87, 6.38, 5.96], [0.96, 8.96, 5.94], [1.85, 10.22, 8.14], [3.71, 12.83, 8.18], [4.62, 2.53, 8.21], [3.68, 5.09, 8.2], [2.76, 7.66, 8.17], [-0.84, 10.23, 8.19], [5.56, 15.37, 8.23], [6.42, 5.09, 8.2], [5.49, 7.66, 8.18], [4.56, 10.26, 8.18], [1.01, 12.78, 8.24], [1.88, 2.51, 8.21], [0.94, 5.09, 8.2], [0.02, 7.67, 8.16], [0.9, 8.97, 10.39], [1.94, 14.16, 10.4], [2.76, 3.81, 10.41], [1.79, 6.37, 10.39], [5.51, 11.55, 10.36], [4.71, 14.14, 10.38], [5.54, 3.82, 10.41], [4.54, 6.34, 10.39], [3.63, 8.96, 10.39], [1.02, 1.23, 10.4], [7.29, 6.36, 10.4], [6.34, 8.93, 10.38], [2.57, 11.55, 10.43]], "top_of_the_easiest_route_A": [[0.02, 13.75, 18.85], [1.5, 11.16, 18.86], [6.19, 3.46, 18.85], [5.85, 13.73, 18.86], [7.36, 11.15, 18.87], [1.68, 6.02, 18.86], [2.94, 13.74, 18.85], [4.42, 11.15, 18.86], [5.99, 8.58, 18.86], [7.6, 6.03, 18.85], [3.03, 8.58, 18.87], [4.64, 6.02, 18.85], [3.26, 3.46, 18.85], [1.85, 2.61, 20.04], [1.47, 12.88, 20.05], [6.18, 5.19, 20.03], [5.85, 15.46, 20.05], [-0.0, 10.3, 20.05], [1.55, 7.74, 20.03], [4.77, 2.6, 20.05], [4.37, 12.88, 20.05], [5.86, 10.31, 20.04], [7.5, 7.76, 20.02], [2.92, 10.3, 20.05], [4.52, 7.74, 20.02], [3.21, 5.19, 20.02], [-0.44, 14.19, 22.39], [3.23, 3.9, 22.43], [2.43, 6.52, 22.39], [1.53, 9.12, 22.4], [0.56, 11.66, 22.37], [5.93, 3.9, 22.41], [5.13, 6.5, 22.4], [4.26, 9.12, 22.4], [3.32, 11.68, 22.38], [2.31, 14.2, 22.38], [7.82, 6.48, 22.42], [6.98, 9.1, 22.39], [6.07, 11.69, 22.39], [5.07, 14.22, 22.37], [4.36, 12.9, 12.76], [5.98, 10.34, 12.79], [1.41, 12.89, 12.7], [2.95, 10.29, 12.71], [4.62, 7.75, 12.68], [6.17, 5.18, 12.71], [0.01, 10.31, 12.76], [1.62, 7.74, 12.76], [3.26, 5.19, 12.72], [4.7, 2.6, 12.72], [0.31, 5.18, 12.72], [1.8, 2.61, 12.72], [5.79, 15.47, 12.73], [2.92, 12.01, 13.88], [4.5, 9.48, 13.86], [0.0, 12.03, 13.93], [1.55, 9.47, 13.92], [3.14, 6.92, 13.89], [4.68, 4.33, 13.91], [5.87, 12.04, 13.96], [0.19, 6.9, 13.93], [1.76, 4.34, 13.91], [3.25, 1.74, 13.92], [6.08, 6.92, 13.88], [7.6, 4.33, 13.92], [4.35, 14.6, 13.93], [2.9, 13.74, 15.11], [4.43, 11.17, 15.11], [-0.03, 13.76, 15.12], [1.5, 11.18, 15.12], [3.07, 8.62, 15.11], [4.62, 6.05, 15.11], [5.83, 13.75, 15.14], [0.12, 8.61, 15.14], [1.68, 6.05, 15.13], [3.21, 3.47, 15.12], [6.0, 8.62, 15.11], [7.55, 6.05, 15.12], [6.14, 3.46, 15.12], [1.47, 12.89, 16.39], [3.0, 10.31, 16.39], [5.82, 15.46, 16.39], [0.06, 10.32, 16.4], [1.62, 7.74, 16.39], [3.19, 5.17, 16.38], [4.4, 12.88, 16.39], [5.94, 10.32, 16.39], [7.51, 7.75, 16.38], [1.78, 2.61, 16.38], [4.56, 7.74, 16.37], [6.12, 5.18, 16.37], [4.71, 2.6, 16.38], [1.47, 14.6, 17.65], [2.97, 12.02, 17.65], [7.63, 4.32, 17.65], [0.04, 12.02, 17.65], [1.56, 9.44, 17.65], [3.12, 6.88, 17.64], [4.39, 14.6, 17.65], [5.9, 12.01, 17.65], [7.44, 9.44, 17.64], [1.74, 4.31, 17.64], [4.5, 9.44, 17.64], [6.07, 6.88, 17.64], [4.69, 4.32, 17.65], [4.62, 14.11, 1.49], [0.97, 1.24, 1.5], [0.07, 3.82, 1.53], [6.46, 8.97, 1.5], [5.54, 11.55, 1.48], [1.88, 14.1, 1.49], [2.8, 3.82, 1.52], [1.91, 6.4, 1.51], [1.0, 8.98, 1.49], [0.07, 11.54, 1.47], [5.52, 3.82, 1.51], [4.63, 6.4, 1.53], [3.73, 8.98, 1.49], [2.8, 11.55, 1.48], [3.73, 12.82, 3.72], [5.54, 15.39, 3.72], [6.46, 5.1, 3.73], [5.54, 7.69, 3.73], [4.64, 10.25, 3.72], [1.0, 12.82, 3.73], [1.91, 2.53, 3.73], [0.99, 5.12, 3.74], [0.08, 7.68, 3.72], [-0.82, 10.25, 3.72], [4.64, 2.53, 3.73], [3.73, 5.11, 3.73], [2.81, 7.69, 3.73], [1.91, 10.25, 3.72], [2.87, 11.53, 5.97], [4.67, 14.11, 5.97], [5.57, 3.82, 5.97], [4.66, 6.38, 5.94], [3.74, 8.98, 5.97], [0.1, 11.54, 5.96], [1.03, 1.24, 5.98], [0.12, 3.82, 5.95], [6.45, 8.99, 6.0], [5.56, 11.52, 5.98], [1.93, 14.11, 5.96], [2.84, 3.82, 5.97], [1.92, 6.4, 5.95], [1.0, 8.96, 5.95], [1.94, 10.28, 8.13], [3.81, 12.84, 8.16], [4.68, 2.54, 8.2], [3.75, 5.11, 8.19], [2.84, 7.66, 8.12], [-0.76, 10.23, 8.19], [5.6, 15.4, 8.21], [6.49, 5.1, 8.19], [5.58, 7.63, 8.13], [4.4, 9.84, 9.02], [1.07, 12.83, 8.21], [1.94, 2.54, 8.19], [1.01, 5.1, 8.18], [0.13, 7.7, 8.19], [1.4, 9.08, 10.35], [1.99, 14.2, 10.39], [2.82, 3.83, 10.4], [1.91, 6.38, 10.38], [5.78, 11.65, 10.43], [4.75, 14.13, 10.4], [5.58, 3.84, 10.4], [4.6, 6.44, 10.33], [0.26, 11.58, 10.39], [1.06, 1.26, 10.41], [7.34, 6.39, 10.38], [6.52, 9.04, 10.38], [2.98, 11.7, 10.43]]}, "run_times": ["search for forms and paths on the learned potential PET-MAD, 24 runs (127 to 176 atoms): 2 to 3,498 s each on 8 vCPUs (AMD EPYC, Intel Xeon).", "search for forms and paths on the learned potential PET-MAD, 2 runs (174 to 176 atoms): 3,533 to 6,180 s each on 16 vCPUs (AMD EPYC).", "force constants on the learned potential PET-MAD, from which DFT's optimiser starts, 24 runs (174 to 176 atoms): 55 to 377 s each on 8 vCPUs (AMD EPYC, Intel Xeon).", "r²SCAN relaxations of forms, paths and saddles in the DFT code, 30 runs (174 to 176 atoms): 16 to 314 s each on one H100.", "r²SCAN single point, with a search for lower electronic states, in the DFT code, 26 runs (127 to 176 atoms): 35 to 71 s each on one H100.", "PBEsol stresses of the perfect crystal, for its lattice, in the DFT code (1 atoms): 5 s on 16 vCPUs (AMD EPYC).", "PBEsol single point, with a search for lower electronic states, in the DFT code, 13 runs (127 to 176 atoms): 27 to 31 s each on one H100.", "RPBE stresses of the perfect crystal, for its lattice, in the DFT code (1 atoms): 4 s on 16 vCPUs (AMD EPYC).", "RPBE single point, with a search for lower electronic states, in the DFT code, 13 runs (127 to 176 atoms): 19 to 39 s each on one H100.", "r²SCAN single point, with a search for lower electronic states, in the DFT code (175 atoms): 56 s on one H200.", "PBEsol single point, with a search for lower electronic states, in the DFT code (175 atoms): 27 s on one H200.", "RPBE single point, with a search for lower electronic states, in the DFT code (175 atoms): 27 s on one H200.", "r²SCAN relaxations of forms, paths and saddles in the DFT code, 5 runs (127 to 128 atoms): 426 to 1,164 s each on 8 vCPUs (AMD EPYC 9755).", "r²SCAN single point, with a search for lower electronic states, in the DFT code (128 atoms): 387 s on 16 vCPUs (AMD EPYC).", "PBEsol single point, with a search for lower electronic states, in the DFT code (128 atoms): 217 s on 16 vCPUs (AMD EPYC).", "RPBE single point, with a search for lower electronic states, in the DFT code (128 atoms): 160 s on 16 vCPUs (AMD EPYC)."]}